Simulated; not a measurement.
{"formula": "LaRh3Si2", "space_group": "Imma", "property": "dilute substitutional solute", "of": {"solute": "As"}, "method": {"name": "r²SCAN supercell, relaxed in a fixed cell and corrected for its strain", "program": "our DFT code", "known_error": "In pure non-magnetic metals, plain r²SCAN missed 22 measured heats of solution by 0.13 eV on average and up to 0.5, 32 changes of volume by 0.6 Å³ and up to 3.8, with transition metals' the worst, and 18 bindings with a vacancy by 0.07 eV and up to 0.2, and all three heats at saturation were 0.3 to 0.7 eV too high; no compound was checked."}, "notes": ["One atom of As took the place of one of Si or La or Rh in a supercell of 60 atoms that repeats every 9.8 Å, and the atoms were relaxed in the fixed cell. Each of four unlike sites was calculated.", "An element's sites are numbered in the order in which the structure lists them."], "structure": {"cell": {"a": 7.143, "b": 9.804, "c": 5.628}, "sites": [["La", "4e", 0, 0.25, 0.7096], ["Rh", "4c", 0.25, 0.25, 0.25], ["Rh", "8f", 0.2837, 0, 0], ["Si", "8h", 0, 0.0776, 0.1975]], "relaxed_in": "r²SCAN", "starting_structure": "a calculated one from the Materials Project"}, "values": {"replaces": "Si", "heat_of_solution_from_its_element_eV": -1.46, "chemical_potential_of_the_replaced_atom_for_that_heat_from_its_element_eV": -2.19, "heat_of_solution_at_saturation_eV": 0.33, "change_of_volume_Å3_per_solute_atom": 3.2}, "ground_state": {"method": "r²SCAN", "program": "our DFT code", "energy_above_hull_meV_per_atom": 0, "magnetic_order": "none"}, "notes_on_the_results": {"notes": ["Its heat of solution on Si is −1.46 eV, counted from black As (space group Cmce, not its usual form), so dissolving it gives off heat. That is for the growth of the host that favours the solute most, with a chemical potential, counted from the element at 0 K, of −2.19 eV for Si, in equilibrium with solid LaRh₂ from the Materials Project and solid La₂Rh₁₂Si₇ from Alexandria. The heat would be 0.76 eV on La, 1.82 eV on Rh1 and 2.39 eV on Rh2, in the growth that favours each. So those differences needn't be site preferences. The As prefers the site of Si to that of La by 2.42 eV where the host is grown poorest in Si, the site of Si to that of La by 0.71 eV where it is poorest in La, and the site of Si to that of Rh1 by 2.45 eV where it is poorest in Rh. At saturation the heat on Si is 0.33 eV, with chemical potentials, counted from the elements at 0 K, of −1.71 eV for As and −2.11 eV for Si, in equilibrium with solid LaRhAs from the Materials Project and solid La₂Rh₁₂Si₇ from Alexandria. That heat depends on how stable solid La₂Rh₁₂Si₇ really is, for which only a predicted structure was used. The higher the heat at saturation, the less dissolves.", "With the As on Si, relaxing moves the nearest atoms: 6 Rh by 0.04 Å outwards on average; 1 Si by 0.09 Å outwards. The As ends 0.05 Å off the site, and as nearest neighbours has 6 Rh at 2.47 to 2.52 Å and 1 Si at 2.81 Å. By the cell's stress and the host's bulk modulus, each atom of As would swell the crystal by 3.2 Å³, or 20% of a mean atom's volume. This state has no moments, and no run started with one on the solute.", "On La the As would change the volume by −4.6 Å³, ends 0.62 Å off the site, and has 6 Rh at 2.54 to 2.89 Å and 2 Si at 2.93 Å. On Rh1 it would change the volume by +6.2 Å³, and has 4 Si at 2.60 Å and 4 Rh at 2.83 Å. On Rh2 it would change the volume by +7.1 Å³, and has 4 Si at 2.55 to 2.69 Å and 4 Rh at 2.74 to 2.96 Å.", "No site between the atoms was calculated. Each cell was relaxed again after the As had been pushed 0.3 Å off its place, so that no symmetry could hold it. That gained no more than 0.02 eV. A lower form may still have been missed. Zero-point motion and the entropy of vibrations are left out.", "The remaining notes are on the crystal's structure and ground state.", "An estimate puts this formula's other structure higher. It rests on a stored DFT result in ABINIT's r²SCAN, shifted by a fit to the scale of our DFT code's r²SCAN. Only the shift depends on a structure that a learned potential relaxed."]}, "run_times": {"this_property": ["Choice of a supercell: 3 s on 16 vCPUs (AMD EPYC).", "Our DFT code, r²SCAN single point, 11 runs: from 17 s (12 atoms, 800 k-points) to 4.8 min (60 atoms, 160 k-points) on 16 vCPUs (AMD EPYC), summing to 20 min.", "Our DFT code, r²SCAN relaxation in a fixed cell, 12 runs (60 atoms, 18 k-points): from 33 s (4 steps) to 95 s (8 steps) on 16 vCPUs (AMD EPYC), summing to 12 min.", "Together these used 8.4 vCPU-hours.", "Its runs, timed or not, include those on the perfect crystal, but not any shared ones behind its elements' energies and its competing phases."]}}